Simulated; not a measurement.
{"fragment": "Al(hfac)", "formula": "AlC5HO2F6", "abbreviations": {"hfac": "hexafluoroacetylacetonate, C5HO2F6"}, "face": "Cu(111)", "about": "Part of a network of reactions for the thermal atomic layer deposition of Cu on itself. The slab was cut from the crystal at rev-vdW-DF2's lattice (a = 3.608 Å), and is 6.2 Å thick, with its lowest 50% of atoms held. In rev-vdW-DF2's tests of this slab with Cl, CO and an adatom, a finer k-mesh than the energies' moved an energy of adsorption by up to 0.02 eV (1.4%), a wider cell (where the site was the same) by 0.03 eV (2.2%), and more held layers by 0.04 eV (3.0%), where the percentages are of those energies' mean size.", "method": "Plane-wave PAW DFT. rev-vdW-DF2 made the structures and vibrations, from starts that learned potentials proposed, and r²SCAN+rVV10, optB88-vdW and RPBE are single points on those structures. optB88-vdW is close kin to rev-vdW-DF2, so their agreement shows little, and RPBE has no dispersion, so it binds large fragments too weakly. A star marks what is adsorbed. Each fragment is alone in its cell on a clean face, where a film that grows is crowded and rough. Energies are electronic, with no zero-point energy unless they say so. The slab is Cu100, with its lowest 50 atoms held, in a cell of 1.41 nm² by 25 Å, with a dipole correction. Its k-mesh is 2×2 shifted for structures and 3×3 shifted for energies, which are extrapolated from a Gaussian smearing of 0.2 eV. Each energy had a search for lower electronic states. rev-vdW-DF2's also tested for a magnet, and the other methods have spin only where it found one. Free molecules and solids were relaxed in rev-vdW-DF2 too, in cells and meshes of their own, and each method has one cutoff for them and the slab. Atoms count as bonded within 1.22 times the sum of their covalent radii plus 0.1 Å, and hollows of different stacking aren't told apart. Wavenumbers are with the slab held still, so by the reduced mass the stretch of a bond to one of its atoms is too low, by up to about half where that atom is much the lighter.", "search": "The learned potential PET-MAD relaxed 112 starts, which were made by docking it at random sites. It then tried 96 changes to the lowest. Another learned potential relaxed 144 more starts. DFT relaxed 4 of the proposed structures.", "known_errors": ["Against 9 binding energies of H, O and small molecules on Ru, Rh and Ir, derived from measurements, the mean absolute error was 0.33 eV (29% of the mean size) in rev-vdW-DF2, 0.49 (43%) in r²SCAN+rVV10, 0.33 (29%) in optB88-vdW and 0.29 (25%) in RPBE. In rev-vdW-DF2, all of them were too strong. RPBE's error is mostly that of NH₃ and two alkanes, which it binds too weakly or not at all. In rev-vdW-DF2, 7 differences between them of over 0.2 eV (0.61 on average) were 25% off, and 100% had the right sign. So rev-vdW-DF2 missed our pass mark (0.2 eV and 25%, with differences under 50% off and 85% right in sign). Trends between faces are barely tested. No measured case had a halogen, a precursor or a large ligand, or was on Mo or a compound.", "In all 26 whole reactions that were checked against tabulated enthalpies (of metal halides, carbonyls and RuO₄), all four methods put the way from the gaseous precursor to the film too far uphill, by a mean 1.6 to 1.9 eV a molecule (47% to 57% of the mean size). Their spread doesn't show this error, and how it's shared among the steps is unknown.", "A random 75 early fragments were searched again, about three times as hard and from another seed. In rev-vdW-DF2 that found a state over 0.1 eV lower (3% of a mean formation energy) in 6 of them, by at most 0.8 eV. The larger ones among them had had about 50 to 65 starts on PET-MAD, where later ones have 112."], "first_starts_that_became_something_else_on_PET-MAD": {"Al(CF2C(O)CHC(CF3)O)* + F*": 1, "Al(CF3C(O)CHC(CF)O)* + 2 F*": 1}, "formation_energy_eV": {"reaction": "Al(solid) + 2 H2O(g) + 5 CH4(g) + 6 HF(g) → Al(hfac)* + 14.5 H2(g)", "rev-vdW-DF2": 7.45, "r²SCAN+rVV10": 8.05, "optB88-vdW": 6.99, "RPBE": 9.74, "range": "2.75 eV, 34% of their mean size (1.06 eV without RPBE)", "signs": "agree"}, "in_rev-vdW-DF2": {"bonded": "Al to 3 Cu", "bonds_to_the_slab_Å": {"Al1–Cu(s)": [2.41, 2.42, 2.59]}, "own_bonds_Å": {"Al1–O2": 1.82, "O2–C3": 1.3, "C3–C4": 1.39, "C4–C6": 1.39, "Al1–O7": 1.82, "C6–O7": 1.3, "C6–C8": 1.53, "C8–F9": 1.35, "C8–F10": 1.35, "C8–F11": 1.35, "C3–C12": 1.53, "C12–F13": 1.35, "C12–F14": 1.35, "C12–F15": 1.35}, "bader_charge_e": 0.71, "bader_charges_e": {"Al1": 1.89, "O2": -1.29, "C3": 0.73, "C4": 0.01, "C6": 0.73, "O7": -1.29, "C8": 1.77, "F9": -0.61, "F10": -0.61, "F11": -0.63, "C12": 1.77, "F13": -0.61, "F14": -0.61, "F15": -0.63}, "work_function_eV": {"clean": 5.04, "with_it": 4.84}, "d_band_centre_of_the_bonded_atoms_when_clean_eV": -2.45, "largest_move_of_a_slab_atom_Å": 0.04, "wavenumbers_cm-1": "10 10 16 25 29 32 67 70 88 112 131 190 201 245 249 282 313 357 375 387 482 504 519 528 603 617 648 674 719 719 794 834 918 1077 1083 1089 1101 1121 1145 1202 1280 1368 1463 1510 3163", "poses_and_their_eV_above_it_on_the_structures_mesh": [["Al to 3 Cu", 0.0], ["Al to 3 Cu", 0.02], ["Al to 3 Cu; C to 1 Cu", 0.46]], "structure_Å": "Al1 0.00 0.00 1.96; O2 0.08 1.33 3.20; C3 0.06 1.20 4.49; C4 -0.03 -0.01 5.18; H5 -0.05 -0.02 6.26; C6 -0.11 -1.22 4.48; O7 -0.10 -1.34 3.19; C8 -0.20 -2.55 5.21; F9 0.85 -3.34 4.89; F10 -1.33 -3.20 4.86; F11 -0.21 -2.39 6.55; C12 0.14 2.53 5.24; F13 1.29 3.17 4.93; F14 -0.89 3.33 4.88; F15 0.10 2.36 6.58; Cu(s) 0.02 -1.68 -0.01; Cu(s) -1.29 0.52 -0.01; Cu(s) 1.32 0.51 -0.01"}, "run_times": ["a search for a fragment's poses with the learned potential PET-MAD (115 atoms): 1,247 s on 16 vCPUs (Intel Xeon).", "relaxations with a learned potential, and not DFT (115 atoms): 47 s on one shared H100.", "rev-vdW-DF2 relaxation of a slab, 5 runs (100 to 115 atoms): 52 to 1,570 s each on 16 vCPUs (AMD EPYC, Intel Xeon).", "rev-vdW-DF2 single point on a slab, with a search for lower electronic states, 3 runs (100 to 115 atoms): 39 to 1,649 s each on 16 vCPUs (AMD EPYC, Intel Xeon).", "r²SCAN+rVV10 single point on a slab, with a search for lower electronic states, 2 runs (100 to 115 atoms): 264 to 1,112 s each on 16 vCPUs (AMD EPYC, Intel Xeon).", "optB88-vdW single point on a slab, with a search for lower electronic states, 2 runs (100 to 115 atoms): 194 to 321 s each on 16 vCPUs (Intel Xeon).", "RPBE single point on a slab, with a search for lower electronic states, 2 runs (100 to 115 atoms): 118 to 122 s each on 16 vCPUs (AMD EPYC, Intel Xeon).", "rev-vdW-DF2 force constants of an adsorbate by finite differences in the DFT code, 3 runs (115 atoms): 1,344 to 2,914 s each on 16 vCPUs (Intel Xeon)."]}